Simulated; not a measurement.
{"series": "CHCHCHCHCHC*, on the clean faces of conductors", "what_changes": "the face", "about": "These values are gathered from the members' own records, and the series may have further members that aren't given here. A pair of members is compared in the methods that have both. The methods disagree on it if two put it in opposite orders, each by more than any stated margin, and it's otherwise too close to tell if one is within that margin. Signs are counted likewise. A percentage is null where the mean size is within the margin. Agreement between methods doesn't show that they're right.", "quantities": [{"quantity": "the energy of 6 CH4(g) → CHCHCHCHCHC* + 9.5 H2(g), in eV", "methods_and_checks": ["Plane-wave PAW DFT. rev-vdW-DF2 made the structures and vibrations, from starts that learned potentials proposed, and r²SCAN+rVV10, optB88-vdW and RPBE are single points on those structures. optB88-vdW is close kin to rev-vdW-DF2, so their agreement shows little, and RPBE has no dispersion, so it binds large fragments too weakly. A star marks what is adsorbed. Each fragment is alone in its cell on a clean face, where a film that grows is crowded and rough. Energies are electronic, with no zero-point energy unless they say so. Against 9 binding energies of H, O and small molecules on Ru, Rh and Ir, derived from measurements, the mean absolute error was 0.33 eV (29% of the mean size) in rev-vdW-DF2, 0.49 (43%) in r²SCAN+rVV10, 0.33 (29%) in optB88-vdW and 0.29 (25%) in RPBE. In rev-vdW-DF2, all of them were too strong. RPBE's error is mostly that of NH₃ and two alkanes, which it binds too weakly or not at all. In rev-vdW-DF2, 7 differences between them of over 0.2 eV (0.61 on average) were 25% off, and 100% had the right sign. So rev-vdW-DF2 missed our pass mark (0.2 eV and 25%, with differences under 50% off and 85% right in sign). Trends between faces are barely tested. No measured case had a halogen, a precursor or a large ligand, or was on Mo or a compound."], "members": [{"member": "C49-TiSi₂(021)", "rev-vdW-DF2": 6.28, "r²SCAN+rVV10": 7.02, "optB88-vdW": 6.28, "RPBE": 8.29}, {"member": "Co(0001)", "note": "It changes the cell's moment by -4.0 μB in rev-vdW-DF2, but by -2.0 in r²SCAN+rVV10, so their magnetic states may differ.", "rev-vdW-DF2": 5.79, "r²SCAN+rVV10": 7.08, "optB88-vdW": 5.97, "RPBE": 8.36}, {"member": "CsCl-type RuSi(110)", "rev-vdW-DF2": 7.17, "r²SCAN+rVV10": 7.97, "optB88-vdW": 7.24, "RPBE": 9.41}, {"member": "Ni(111)", "rev-vdW-DF2": 5.97, "r²SCAN+rVV10": 6.73, "optB88-vdW": 6.12, "RPBE": 8.39}, {"member": "Pt(111)", "rev-vdW-DF2": 5.69, "r²SCAN+rVV10": 6.01, "optB88-vdW": 5.92, "RPBE": 8.09}, {"member": "Rh(111)", "rev-vdW-DF2": 5.13, "r²SCAN+rVV10": 5.6, "optB88-vdW": 5.33, "RPBE": 7.5}, {"member": "RuAl(110)", "rev-vdW-DF2": 5.48, "r²SCAN+rVV10": 6.0, "optB88-vdW": 5.69, "RPBE": 7.56}, {"member": "TiN(100)", "rev-vdW-DF2": 8.49, "r²SCAN+rVV10": 9.2, "optB88-vdW": 8.3, "RPBE": 10.38}, {"member": "tetragonal MoSi₂(112)", "rev-vdW-DF2": 6.42, "r²SCAN+rVV10": 7.23, "optB88-vdW": 6.3, "RPBE": 8.11}, {"member": "γ-TiAl(110)", "rev-vdW-DF2": 6.26, "r²SCAN+rVV10": 7.12, "optB88-vdW": 6.21, "RPBE": 8.37}], "agreement": {"margin": 0.05, "all methods but RPBE": {"on_each_member's_sign": {"agree": 10, "disagree": 0}, "on_each_pair's_order": {"agree": 38, "disagree": 3, "too_close_to_tell": 4}}, "all methods": {"on_each_member's_sign": {"agree": 10, "disagree": 0}, "on_each_pair's_order": {"agree": 32, "disagree": 8, "too_close_to_tell": 5}}, "r²SCAN+rVV10 against rev-vdW-DF2": {"on_each_member's_sign": {"agree": 10, "disagree": 0}, "on_each_pair's_order": {"agree": 40, "disagree": 2, "too_close_to_tell": 3}, "mean_difference": 0.728, "mean_absolute_difference_as_percent_of_the_mean_size": 11.6, "mean_absolute_difference_in_changes_between_members_as_percent_of_their_mean_size": 27.8}, "optB88-vdW against rev-vdW-DF2": {"on_each_member's_sign": {"agree": 10, "disagree": 0}, "on_each_pair's_order": {"agree": 42, "disagree": 0, "too_close_to_tell": 3}, "mean_difference": 0.068, "mean_absolute_difference_as_percent_of_the_mean_size": 2.2, "mean_absolute_difference_in_changes_between_members_as_percent_of_their_mean_size": 16.8}, "RPBE against rev-vdW-DF2": {"on_each_member's_sign": {"agree": 10, "disagree": 0}, "on_each_pair's_order": {"agree": 34, "disagree": 6, "too_close_to_tell": 5}, "mean_difference": 2.18, "mean_absolute_difference_as_percent_of_the_mean_size": 34.7, "mean_absolute_difference_in_changes_between_members_as_percent_of_their_mean_size": 30.7}}}]}